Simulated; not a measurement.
{"formula": "Ga2Br2Cl", "space_group": "P-1", "property": "orbital make-up of the electronic states", "method": {"name": "r²SCAN+rVV10, with Löwdin's projections of the states", "program": "our DFT code", "known_error": "In our tests on 61 crystals, our DFT code and VASP agreed within 0.05 eV on a centre and 1 point on a share nine times in ten, but another choice of orbitals often changes a share by 10 to 60% of itself, and typically moves a centre by 0.1 eV, or by 0.3 for an early metal's d and 0.7 for a metal's p."}, "notes": ["Our DFT code projects the states on free atoms' orbitals, made orthogonal by Löwdin's method, and our own script averages over energy, so counts and shares are approximate.", "A shell's centre is the mean energy of the middle 80% of its filled states, over all its element's atoms, and its marks are the means around their 10% and 90% points. Its count includes its share of the bonds, so a formally empty shell has one too.", "Energies are from the valence-band top, and states are counted down to −17 eV. A shell may have gaps between its marks, so its centre is a mean and needn't be a level. Weight in a distant band can pull a mark far out, and the centre too.", "The shares of the highest filled and the lowest empty state are means over any states that are degenerate with them. Those within 0.3 eV can differ, since a flatter band nearby can outweigh that state.", "The rest of the states lies in shells that aren't named, such as most elements' outer s, or in no orbital, as between the atoms.", "These states are calculated without spin–orbit coupling, which would split Br 4p.", "The remaining notes are on the crystal's structure and ground state.", "The gap of a halide in r²SCAN+rVV10 is typically 25 to 35% too narrow, by our tests."], "caution": "The crystal's structure or ground state is in some doubt; see the notes after the results.", "structure": {"cell": {"a": 5.979, "b": 7.539, "c": 7.093, "alpha": 69.32, "beta": 68.42, "gamma": 79.12}, "sites": [["Ga", "2i", 0.0454, 0.2589, 0.5055], ["Ga", "2i", 0.1162, 0.007, 0.814], ["Br", "2i", 0.3048, 0.5274, 0.3214], ["Br", "2i", 0.5402, -0.0238, 0.751], ["Cl", "2i", 0.0823, 0.7112, 0.7776]], "relaxed_in": "r²SCAN+rVV10", "starting_structure": "a calculated one from the Alexandria database"}, "values": {"filled_shells": {"Ga 4s": {"electrons_per_atom": 1.1, "centre_eV": -6.02, "lower_mark_eV": -10.8, "upper_mark_eV": -1.4}, "Ga 4p": {"electrons_per_atom": 1.6, "centre_eV": null, "lower_mark_eV": null, "upper_mark_eV": -1.0}, "Br 4p": {"electrons_per_atom": 5.3, "centre_eV": -2.68, "lower_mark_eV": -5.1, "upper_mark_eV": -1.3}, "Cl 3p": {"electrons_per_atom": 5.3, "centre_eV": -3.91, "lower_mark_eV": -6.4, "upper_mark_eV": -2.2}}, "shares_within_0.3_eV_of_the_valence_band_top_percent": {"Br 4p": 39, "Ga 4p": 35, "Ga 4s": 16, "Cl 3p": 7, "the rest": 3}, "shares_within_0.3_eV_of_the_conduction_band_bottom_percent": {"Ga 4s": 49, "Ga 4p": 20, "Br 4p": 12, "Cl 3p": 10, "the rest": 8}, "shares_of_the_highest_filled_state_percent": {"Br 4p": 37, "Ga 4p": 36, "Ga 4s": 15, "Cl 3p": 8, "the rest": 3}, "shares_of_the_lowest_empty_state_percent": {"Ga 4s": 45, "Ga 4p": 29, "Cl 3p": 12, "Br 4p": 6, "the rest": 8}}, "ground_state": {"method": "r²SCAN+rVV10", "program": "our DFT code", "energy_above_hull_meV_per_atom": 18, "magnetic_order": "none"}, "notes_on_the_results": {"notes": ["Part of Ga 4p lies far down, among the s bands, which pull its lower mark down to −15.5 eV, and can pull its centre too, which comes out at −5.05 eV, so neither is given as a value.", "The remaining notes are on the crystal's structure and ground state.", "The crystal's relaxation moved far from the starting structure."]}, "run_times": {"this_property": ["Our DFT code, r²SCAN+rVV10 single point with density of states (10 atoms, 80 k-points, 720-point k-mesh for the density of states): 43 s on 16 vCPUs (Intel Xeon)."]}}